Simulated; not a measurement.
{"formula": "Tl(H2)(SH)", "space_group": "Pmc2_1", "property": "Bader charges", "method": {"name": "r²SCAN+rVV10, with Bader's analysis of the density", "program": "our DFT code", "known_error": "In our tests on over 100 crystals, our DFT code's and VASP's mean charges of an element differed by 0.01 e in the median, and by about 0.3 e at most, in perchlorates, where our DFT code's match a calculation with all the electrons."}, "notes": ["A Bader charge is not an oxidation state: in a salt it's usually smaller, and in an alloy it also counts how the atoms share the space.", "Our own script averages the atoms' charges, and gives any maximum of the density on a bond between two like atoms of a non-metal or metalloid to those atoms.", "The values leave out spin–orbit coupling.", "The remaining notes are on the crystal's structure and ground state.", "The gap in r²SCAN+rVV10 is typically 20 to 30% too narrow, by our tests.", "With spin–orbit coupling a gap in r²SCAN+rVV10 is usually too narrow, so it needn't be nearer the real one than the gap without."], "values": {"mean_charges_e": {"Tl": 0.59, "H": -0.03, "S": -0.51}, "mean_basin_volumes_Å3": {"Tl": 35.1, "H": 8.8, "S": 28.8}}, "structure": {"cell": {"a": 4.031, "b": 6.631, "c": 7.175}, "sites": [["Tl", "2a", 0, 0.2176, 0], ["H", "2b", 0.5, 0.196, 0.4065], ["H", "2b", 0.5, 0.366, 0.6888], ["H", "2b", 0.5, 0.4763, 0.6669], ["S", "2b", 0.5, 0.0488, 0.2777]], "relaxed_in": "r²SCAN+rVV10", "starting_structure": "a calculated one from the Alexandria database"}, "ground_state": {"method": "r²SCAN+rVV10", "program": "our DFT code", "energy_above_hull_meV_per_atom": 39, "magnetic_order": "none"}, "notes_on_the_results": {"notes": ["The basins leave out 6% of the cell, where the density is under 0.001 electrons per bohr³."]}, "run_times": {"this_property": ["Our DFT code, r²SCAN+rVV10 single point with Bader charges (10 atoms, 224 k-points): 17 s on 4 vCPUs (Intel Xeon)."]}}